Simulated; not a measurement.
{"material": "amorphous La₄₇Al₂₈Hf₂₅ oxide", "nominal_atomic_percent": {"Al": 10.67, "Hf": 9.52, "La": 17.9, "O": 61.9}, "how_its_cells_were_made": "The learned potential PET-MAD-S 1.6 cooled 6 melts of about 98 atoms (starting temperature 4100 to 4500 K) at 91 to 98 K/ps, with its pressure corrected to DFT's, to 45% of their starting temperature, and then to 300 K in a few ps. VASP, in r²SCAN+rVV10 without spin, then relaxed each glass's atoms and volume at 0 K. Springs kept the hot anions from pairing. So fast a quench leaves more disorder than a real glass has, and the composition may really crystallise or unmix.", "cell": "Number 6 of 6. One cell's values scatter about the glass's.", "atoms_in_the_cell": {"Al": 11, "Hf": 9, "La": 17, "O": 60}, "structure": {"method": "A learned potential's quench, last relaxed in r²SCAN+rVV10 by our DFT code.", "cubic_cell_side_angstrom": 11.124, "positions_angstrom": {"Al": [[9.4, 10.73, 1.81], [1.34, 10.59, 1.74], [8.88, 2.51, 1.53], [9.57, 4.67, 3.5], [4.16, 7.1, 3.65], [0.02, 3.93, 7.85], [4.45, 1.7, 8.48], [1.95, 10.6, 9.72], [5.12, 10.5, 6.67], [6.0, 6.66, 0.03], [2.84, 4.31, 8.43]], "Hf": [[10.73, 6.72, 5.94], [7.93, 6.74, 2.53], [2.35, 8.89, 5.9], [8.82, 8.36, 10.92], [1.11, 7.5, 9.34], [10.39, 5.06, 0.05], [9.92, 9.72, 8.27], [3.71, 8.65, 0.8], [10.11, 10.0, 4.6]], "La": [[6.51, 10.42, 9.75], [1.58, 1.24, 6.91], [4.42, 7.09, 8.35], [3.86, 1.39, 0.7], [8.11, 1.54, 6.99], [0.85, 2.47, 2.81], [5.5, 4.19, 6.51], [6.52, 3.45, 10.43], [2.31, 4.93, 4.86], [3.91, 1.34, 4.5], [2.79, 5.03, 0.79], [6.33, 10.18, 2.77], [0.4, 7.42, 2.57], [10.65, 1.7, 10.05], [8.19, 5.81, 8.43], [5.8, 3.81, 2.86], [7.12, 8.2, 5.94]], "O": [[2.24, 0.63, 2.65], [0.53, 5.15, 6.75], [9.91, 8.11, 4.47], [9.76, 5.56, 1.97], [1.28, 7.46, 4.97], [2.36, 5.8, 9.34], [0.75, 3.7, 0.62], [7.18, 2.51, 1.48], [2.37, 8.12, 7.69], [4.25, 6.93, 11.07], [6.53, 5.82, 1.46], [2.39, 8.91, 10.12], [8.84, 6.38, 10.68], [8.27, 10.3, 0.54], [6.18, 5.73, 9.71], [10.3, 2.42, 7.48], [0.8, 10.3, 5.42], [9.6, 3.0, 3.08], [4.65, 3.64, 0.7], [5.99, 10.41, 5.15], [0.69, 6.57, 0.13], [1.55, 2.56, 5.01], [5.05, 1.01, 2.59], [3.95, 8.05, 5.12], [1.48, 3.18, 8.52], [0.54, 10.87, 8.65], [10.38, 4.8, 9.14], [10.98, 5.35, 4.24], [7.05, 8.04, 3.67], [4.72, 10.26, 0.39], [10.92, 7.91, 7.68], [7.96, 5.22, 3.84], [8.64, 10.83, 3.41], [4.31, 3.47, 8.98], [10.95, 10.15, 2.54], [4.73, 5.52, 4.26], [9.16, 10.23, 6.38], [5.85, 2.68, 4.89], [4.73, 8.3, 2.46], [8.83, 6.55, 6.39], [10.0, 1.16, 1.21], [3.41, 10.66, 6.2], [3.13, 0.6, 9.08], [8.28, 8.72, 8.86], [7.38, 3.49, 7.95], [2.93, 3.51, 2.84], [6.2, 6.42, 7.06], [1.4, 0.22, 0.12], [10.65, 8.82, 10.08], [3.42, 5.16, 6.99], [6.73, 8.23, 11.11], [5.51, 9.17, 7.76], [2.68, 6.45, 2.74], [3.74, 2.2, 6.84], [5.82, 0.72, 7.64], [8.88, 0.34, 8.91], [9.17, 3.35, 11.1], [5.52, 1.41, 10.06], [2.02, 9.01, 1.76], [9.25, 8.13, 1.75]]}}, "density": {"method": "The volume that VASP's r²SCAN+rVV10 gave after the learned potential's quench.", "known_error": "It was 4% from the measured density (root mean square) in 45 oxide glasses and dense films.", "g_per_cm3": 6.3}, "thermal_conductivity": {"method": "Calculated by the harmonic theory of Allen and Feldman, in r²SCAN+rVV10 without spin, by our plane-wave PAW DFT code. That relaxed the cell's atoms again at its volume, to 0.003 eV/Å, and found its force constants by perturbation theory, at 500 eV and Γ. They were interpolated to 4×4×4 wavevectors, with the long-ranged forces of the Born charges. A mode's diffusivity sums its couplings to the others by the heat flux, and we gave that sum's delta function a Gaussian's standard deviation of 1.1 meV, which is four spacings of the lower half of the modes. The modes have Bose–Einstein statistics, and the structure is frozen at every temperature. Anharmonicity, the long free paths of sound waves, any electrons' heat and a film's interfaces are left out.", "known_error": "It usually reads low, and it failed its check on films. For about 55 bulk oxide glasses at room temperature, it gave a median 0.8 of the measured value, and 0.65 to 1.1 for eight in ten. About a quarter of those were measured as diffusivities, which we multiplied by our own heat capacities. For 19 oxide and nitride films the median was 0.8 too, but that range was 0.5 to 1.6, and it predicted the changes between one laboratory's films no better than assuming none. In–Zn and In–Ga–Zn oxides read 0.45 to 0.75, and no oxide of Hf or Zr could be checked. Other temperatures are nearly unchecked, and the cold values can be much lower still, as Si₃N₄'s was at 100 K.", "at_300_k_w_per_m_k": 0.733, "along_x_y_and_z_at_300_k_w_per_m_k": [0.743, 0.7, 0.757], "by_temperature_w_per_m_k": {"100 K": 0.384, "150 K": 0.52, "200 K": 0.618, "250 K": 0.686, "300 K": 0.733, "400 K": 0.792, "500 K": 0.824, "600 K": 0.843}}, "dielectric_response": {"method": "Perturbation theory in r²SCAN+rVV10 by our DFT code, on a shifted 2×2×2 mesh, with the ions' part from the harmonic modes at Γ. One soft mode can dominate that part in a cell.", "known_error": "These weren't themselves checked against measurements. In 356 oxide cells both constants were a median 2% above those of a method in VASP, whose static constant erred by about 25% against measured oxides. That one was 1.6 to 1.8 times too high for five of nine films with much La or Zr, and only 0.4 to 0.6 of the four highest measured constants, those of Nb₂O₅, SrTa₂O₆, LaLuO₃ and a bismuth borate.", "electronic_dielectric_constant": 3.87, "static_dielectric_constant": 21.5, "mean_born_charges_e": {"Al": 2.74, "Hf": 4.65, "La": 4.07, "O": -2.35}}, "run_times": ["r²SCAN+rVV10 relaxation, perturbation theory with a field and Allen–Feldman sums in our DFT code (97 atoms): 570 s on 16 vCPUs (AMD EPYC)."]}